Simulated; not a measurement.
{"property": "segregation of a dopant, solute or vacancy to a planar fault", "host": "Hf", "host_structure": "hcp", "fault": "I2 stacking fault on (0 0 0 1)", "guest": "Ga on a site of Hf", "series": ["Guests on sites of Hf at the I2 stacking fault on (0 0 0 1) in hcp Hf"], "definition": "A segregation energy is that of the cell with the guest at a site, less that with it at the reference, 11.4 Å from the fault's middle. A negative one means that the fault binds the guest.", "method": "r²SCAN, with plane waves and PAW, in a fixed periodic cell of 120 sites, in which the faults lie 25 Å apart and the guest 11.1 Å from its images. The learned potential PET-MAD, which knows no charge, relaxed 12 starts, with the guest or its neighbours pushed off each site. r²SCAN relaxed every atom, from each ideal site, keeping each start's symmetry. The plane waves faded out smoothly about a cutoff of 360 eV, with Gaussian smearing of 0.2 eV, and energies are taken to zero width. It was relaxed on 3×3×1 k-points, and its energy is on 6×6×2. The DFT code's search for lower electronic states ran on each final structure, on the coarser mesh, and included magnetic ones. PBEsol and RPBE repeated the main sites as single points on r²SCAN's structures, at 300 and 300 eV. The structures were scaled by 0.989 for PBEsol and 1.012 for RPBE, which brings the pure host to that functional's own volume. There is no spin–orbit coupling, and no vibration or temperature. Neighbours are listed out to 3.81 Å, or to 1.22 times the nearest one's distance if that is more.", "known_errors": "No segregation energy has been checked directly. The changes that they imply in an intrinsic fault's energy missed their check against four measured alloys of Cu and Ag, with 5 to 10% of solute: all fell, as measured, but the median error was 75% (8 mJ/m²), and the three of Cu fell too far. Wider or longer cells, or denser k-meshes, moved the energies of ten substitutional solutes in nonmagnetic elemental metals by 0.005 eV (5%) on average, and at most by 0.02. Larger cells weren't tried in compounds. A search with three times the starts and no symmetry changed one of 13 cases drawn at random, none of them an interstitial, by over 0.01 eV. That was Ni in TiN, by 0.06, which can leave its site in several directions. A metal's expansion is an estimate, corrected by the finer mesh's stress and a guessed stiffness, and can differ by 0.05 Å from its relaxed structure's.", "segregation_energy_on_the_site_nearest_the_fault's_middle_eV": {"r2SCAN": -0.278, "PBEsol": -0.294, "RPBE": -0.265}, "agreement": "The methods agree on the sign. They span 0.029, or 10% of their mean size.", "sites": [{"height_ang": -1.28, "segregation_energy_eV": {"r2SCAN": -0.278, "PBEsol": -0.294, "RPBE": -0.265}, "r2SCAN": {"without_the_guest": {"stacking": "cubic", "neighbours_ang": "3 Hf at 3.144, 3 Hf at 3.160, 6 Hf at 3.199"}, "neighbours_ang": "3 Hf at 3.098, 3 Hf at 3.121, 4 Hf at 3.166, 2 Hf at 3.170", "move_off_the_site_ang": 0.03, "segregation_on_the_coarser_mesh_eV": -0.254}}, {"height_ang": -3.83, "segregation_energy_eV": {"r2SCAN": -0.227, "PBEsol": -0.187, "RPBE": -0.189}, "r2SCAN": {"without_the_guest": {"stacking": "hexagonal", "neighbours_ang": "3 Hf at 3.137, 3 Hf at 3.144, 6 Hf at 3.199"}, "neighbours_ang": "3 Hf at 3.068, 3 Hf at 3.107, 6 Hf at 3.171", "move_off_the_site_ang": 0.03, "segregation_on_the_coarser_mesh_eV": -0.208}}, {"height_ang": -8.88, "segregation_energy_eV": {"r2SCAN": 0.02}, "r2SCAN": {"without_the_guest": {"stacking": "hexagonal", "neighbours_ang": "3 Hf at 3.123, 3 Hf at 3.130, 6 Hf at 3.199"}, "neighbours_ang": "3 Hf at 3.070, 3 Hf at 3.078, 6 Hf at 3.150", "move_off_the_site_ang": 0.0, "segregation_on_the_coarser_mesh_eV": 0.02}}, {"height_ang": -11.41, "role": "the reference", "stands_at_eV": 0.0, "r2SCAN": {"without_the_guest": {"stacking": "hexagonal", "neighbours_ang": "3 Hf at 3.125, 3 Hf at 3.130, 6 Hf at 3.199"}, "neighbours_ang": "6 Hf at 3.075, 6 Hf at 3.148", "move_off_the_site_ang": 0.0}}], "change_in_the_fault's_energy_for_each_percent_of_those_sites_mJ_per_m2": {"about": "It's an estimate for dilute guests spread at random, with no segregation. One part sums the energies on the 4 atomic planes of Hf nearest the fault, and is uncertain by about 1.4, from the reference alone. The other is from the fault's own stress, as each per cent changes the lattice by −0.124%, taken as alike along all axes.", "r2SCAN": -19.5, "its_parts": {"from_the_sites": -18.3, "from_the_lattice": -1.3}}, "relaxation_volume_at_the_reference_from_the_cell's_pressure_r2SCAN_ang3": -8.4, "clean_fault_r2SCAN": {"energy_mJ_per_m2": 346, "expansion_along_the_normal_ang": 0.1, "volume_for_each_site_ang3": 22.45}, "perfect_crystal_r2SCAN": {"space_group": "P6_3/mmc (194)", "unstrained_cell_to_which_the_indices_refer": {"a_ang": 3.198, "b_ang": 3.198, "c_ang": 5.047, "alpha": 90.0, "beta": 90.0, "gamma": 120.0}, "bulk_modulus_at_fixed_shape_and_sites_GPa": 110}, "structures_r2SCAN": {"about": "The atoms are those nearest the guest, in Å from it, with z along the fault's normal.", "cell_ang": [[9.596, -5.54, 0.0], [0.0, 11.08, 0.0], [-1.599, -0.923, 25.337]], "at_a_height_of_-1.28_ang": ["Ga 0.000 0.000 0.000", "Hf 0.000 -1.828 2.501", "Hf -1.583 0.915 2.501", "Hf 1.585 0.915 2.501", "Hf 1.558 -0.900 -2.550", "Hf -0.001 1.800 -2.550", "Hf -1.560 -0.901 -2.550", "Hf 1.586 2.738 -0.041", "Hf 3.165 0.005 -0.041", "Hf -1.579 -2.746 -0.042", "Hf -3.167 0.006 -0.042", "Hf 1.577 -2.749 -0.042", "Hf -1.592 2.741 -0.042", "Hf -3.239 -1.870 2.558", "Hf 3.241 -1.870 2.558", "Hf 0.001 3.741 2.558", "Hf 0.000 -3.734 -2.602", "Hf -3.234 1.867 -2.602", "Hf 3.235 1.867 -2.602", "Hf -0.001 -0.001 -5.060", "Hf 1.592 -0.920 5.047", "Hf -0.001 1.839 5.047", "Hf -1.594 -0.921 5.046", "Hf -1.604 -4.590 2.519", "Hf -4.777 0.906 2.519", "Hf 1.606 -4.590 2.519", "Hf -3.172 3.686 2.519", "Hf 3.188 -3.681 -2.568", "Hf 4.781 -0.921 -2.567", "Hf -1.594 4.601 -2.568"], "at_the_reference": ["Ga 0.000 0.000 0.000", "Hf -1.562 -0.902 -2.490", "Hf 1.563 -0.903 2.490", "Hf 1.561 -0.902 -2.491", "Hf 0.000 1.805 2.490", "Hf 0.000 1.803 -2.491", "Hf -1.564 -0.903 2.491", "Hf 1.601 2.708 -0.004", "Hf 3.146 0.032 -0.004", "Hf -1.546 -2.743 -0.004", "Hf 1.544 -2.744 -0.005", "Hf -3.149 0.033 -0.004", "Hf -1.604 2.709 -0.005", "Hf 3.230 1.865 2.534", "Hf 3.229 1.864 -2.535", "Hf 0.000 -3.729 2.534", "Hf 0.000 -3.729 -2.535", "Hf -3.230 1.864 2.534", "Hf -3.229 1.864 -2.535", "Hf -0.001 -0.001 4.994", "Hf -0.001 -0.001 -5.005", "Hf 4.771 -0.908 -2.513", "Hf 1.599 4.586 -2.513", "Hf -4.772 -0.909 2.512", "Hf -3.173 -3.679 2.512", "Hf 3.173 -3.679 2.513", "Hf 3.171 -3.679 -2.514", "Hf -1.600 4.587 2.513", "Hf -1.600 4.586 -2.514", "Hf -0.002 5.514 -0.006"]}, "run_times": ["r²SCAN relaxation of the perfect crystal, in the DFT code (2 atoms): 20 s on 8 vCPUs (AMD EPYC).", "r²SCAN relaxation of a fault, with single points of it and of the perfect crystal, in the DFT code (10 atoms): 717 s on 16 vCPUs (Intel Xeon).", "a search of a guest's sites and forms on the learned potential PET-MAD (120 atoms): 28 s on 16 vCPUs (Intel Xeon).", "r²SCAN runs of the wide cell without a guest, in the DFT code, 2 runs (120 atoms): 270 to 1,050 s each on 16 vCPUs (AMD EPYC, Intel Xeon).", "r²SCAN relaxation and single point of a guest at one site, in the DFT code, 4 runs (120 atoms): 2,965 to 5,780 s each on 16 vCPUs (Intel Xeon, Intel Xeon 6975P-C, Intel Xeon Platinum 8488C).", "PBEsol search for the perfect crystal's volume, in the DFT code (2 atoms): 12 s on 8 vCPUs (Intel Xeon).", "PBEsol single points on r²SCAN's structures, in the DFT code, 3 runs (120 atoms): 1,303 to 2,985 s each on 16 vCPUs (AMD EPYC 9755, Intel Xeon 6975P-C, Intel Xeon Platinum 8259CL).", "RPBE search for the perfect crystal's volume, in the DFT code (2 atoms): 15 s on 8 vCPUs (Intel Xeon).", "RPBE single points on r²SCAN's structures, in the DFT code, 3 runs (120 atoms): 1,293 to 1,927 s each on 16 vCPUs (AMD EPYC 9755, Intel Xeon 6975P-C, Intel Xeon Platinum 8488C)."]}